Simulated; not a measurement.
{"formula": "LaMg9Ni3", "space_group": "C2/m", "property": "Bader charges", "method": {"name": "r²SCAN, with Bader's analysis of the density", "program": "our DFT code", "known_error": "In our tests on over 100 crystals, our DFT code's and VASP's mean charges of an element differed by 0.01 e in the median, and by about 0.3 e at most, in perchlorates, where our DFT code's match a calculation with all the electrons."}, "notes": ["Sites are numbered by element in the order of the structure's list, and are given only where an element's atoms differ by 0.05 e or more.", "A Bader charge is not an oxidation state: in a salt it's usually smaller, and in an alloy it also counts how the atoms share the space.", "Our own script averages the atoms' charges, and gives any maximum of the density on a bond between two like atoms of a non-metal or metalloid to those atoms.", "Electrons between the atoms, as in an electride, count as an atom's unless the density has a maximum there."], "structure": {"cell": {"a": 5.416, "b": 14.004, "c": 7.101, "beta": 110.56}, "sites": [["La", "2a", 0, 0, 0], ["Mg", "2c", 0, 0, 0.5], ["Mg", "8j", 0.0881, 0.3855, 0.2145], ["Mg", "8j", 0.1544, 0.1806, 0.3234], ["Ni", "2d", 0, 0.5, 0.5], ["Ni", "4e", 0.25, 0.25, 0]], "relaxed_in": "r²SCAN", "starting_structure": "a calculated one from the Alexandria database"}, "values": {"mean_charges_e": {"La": 1.02, "Mg": 1.12, "Ni": -3.71}, "charges_of_unlike_sites_e": {"Mg1": 1.01, "Mg2": 1.17, "Mg3": 1.11, "Ni1": -4.68, "Ni2": -3.22}, "mean_basin_volumes_Å3": {"La": 27.2, "Mg": 10.3, "Ni": 44.1}}, "ground_state": {"method": "r²SCAN", "program": "our DFT code", "energy_above_hull_meV_per_atom": 63, "magnetic_order": "none"}, "run_times": {"this_property": ["Our DFT code, r²SCAN single point with Bader charges (13 atoms, 375 k-points): 14 s on 16 vCPUs (AMD EPYC)."]}}